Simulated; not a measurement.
{"formula": "ScMg3Pd2", "space_group": "Pmc2_1", "property": "plasma frequency and Fermi velocity", "method": {"name": "r²SCAN", "program": "The DFT code and BoltzTraP2 26.3.1", "known_error": "In our tests on 28 metals, its plasma frequencies missed the measured ones by 13% in the median and were mostly too high, most of all in the magnets Fe and FeSn, at 1.7 and 2.6 times the measured."}, "notes": ["BoltzTraP2 interpolated the bands from 1038 irreducible k-points. The sums over the Fermi surface are at 300 K, without spin–orbit coupling. The plasma frequency is Drude's, unscreened. All electrons are taken to have one mean free path λ, which isn't calculated. Correlations that make electrons heavier are left out."], "structure": {"cell": {"a": 4.081, "b": 8.309, "c": 6.653}, "sites": [["Sc", "2a", 0, 0.0794, 0], ["Mg", "2a", 0, 0.313, 0.3866], ["Mg", "2b", 0.5, 0.1985, 0.676], ["Mg", "2b", 0.5, 0.4216, 0.0696], ["Pd", "2a", 0, 0.3788, 0.7872], ["Pd", "2b", 0.5, 0.1096, 0.2833]], "relaxed_in": "r²SCAN", "starting_structure": "a calculated one from the Alexandria database"}, "values": {"plasma_frequency_eV": 4.38, "rms_fermi_velocity_1e5_m_per_s": 5.0, "resistivity_times_mean_free_path_1e-16_ohm_m2": 14.2, "lowest_plasma_frequency_eV": 3.91, "highest_plasma_frequency_eV": 5.01, "resistivity_times_mean_free_path_along_best_axis_1e-16_ohm_m2": 10.5, "resistivity_times_mean_free_path_along_worst_axis_1e-16_ohm_m2": 18.1}, "ground_state": {"method": "r²SCAN", "program": "dft", "energy_above_hull_meV_per_atom": 28, "magnetic_order": "none"}, "notes_on_the_results": {"notes": ["The plasma frequency is 5.01 eV along a, 4.14 along c and 3.91 along b, with a root mean square of 4.38. On their own k-mesh, these sums have 0.55 states per eV and atom at the Fermi level.", "The resistivity times λ is 10.5 × 10⁻¹⁶ Ω m² along a, 16.3 along c and 18.1 along b, with a harmonic mean of 14.2.", "The remaining notes are on the crystal's structure and ground state.", "The crystal lies 28 meV per atom above another structure of this formula, one built by analogy with a form of Mg₃Ni₂Ga, in space group Fd-3m."]}, "run_times": {"this_property": ["r²SCAN single point with band energies, 7 runs (12 atoms, 200 k-points): from 13 s (bands at 69 k-points) to 58 s (bands at 1,038 k-points) on 16 vCPUs (AMD EPYC), summing to 3.7 min.", "BoltzTraP2, band interpolation and Boltzmann transport, 4 runs (12 atoms, 7 bands): from 5 s (69 irreducible k-points) to 10 s (1,038 irreducible k-points) on 4 vCPUs (Intel Xeon), summing to 30 s.", "Together these used 61 vCPU-minutes."]}}